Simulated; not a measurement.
{"molecule": "TiHF3", "what": "The cross section and rate for the ionisation of trifluorohydridotitanium by electrons, with its polarisability, in the gas", "formula": "HF3Ti", "about": "Each species is calculated as one molecule in vacuum, in its lowest form found. Molecules are chosen to fill series, and some have never been made.", "series": ["The ions of MHF3, in the gas", "The ions of TiF3X, in the gas", "The ions of TiHX3, in the gas", "The ions of TiH₄₋ₙFₙ, in the gas", "The ions of TiHFₙ, in the gas"], "method": {"structure": "The lowest form found of the neutral, a singlet, from starts that the learned potential OrbMol-v2 proposed. It was relaxed in ωB97X-D3(BJ), in PySCF.", "cross_section": "The binary-encounter-Bethe (BEB) model of Kim and Rudd (Phys. Rev. A 50, 3954), a formula with no fitted constant, on the binding and kinetic energies of Hartree–Fock orbitals from PySCF 2.15.1. Those are in def2-TZVP. The level with the largest share (99%) of the orbital that ωB97X-D3(BJ)'s ion lacks is moved to ωB97M-V's vertical ionisation energy, as is any that lies above that, and the others keep Hartree–Fock's energies, which are often too deep. The rates depend strongly on those levels, so they're rougher than the peak. It's the total over all the ions that a collision gives, but leaves out excitation followed by autoionisation. Orbitals of like energies are listed together. Atoms beyond Ne have that basis uncontracted, and SBKJC core potentials, after Huo and Kim (Chem. Phys. Lett. 319, 576). Ionisation from those cores is left out.", "on_G₀W₀'s_levels": "The same sum, on ωB97X-D3(BJ)'s orbitals in that basis, with their binding energies from PySCF's G₀W₀ (density-fitted, by analytic continuation), and with no level moved. Each estimates a band of the photoelectron spectrum, without spin–orbit coupling, though beyond about 20 eV a real band often breaks up into satellites. Levels that DFT puts deeper than 40 eV only keep DFT's energies, and are marked so. A level's make-up is Löwdin's, in the free atoms' orbitals.", "dipole_and_polarisability": "ωB97M-V without its VV10 term, in PySCF, with all electrons in x2c-TZVPPall and diffuse functions. The polarisability is the electronic part alone, from the dipole in small static fields."}, "checks_against_measurements": ["On 1 measured peak cross section of a transition metal's compound, BEB on Hartree–Fock's levels is off by 0.30 Å² (2.0%), but that is too few to judge. BEB on G₀W₀'s levels is off by 9.7%.", "The rates, and the cross sections away from the peak, aren't checked.", "On 23 measured first photoelectron bands of transition metals' compounds (mostly closed shells), G₀W₀ is off by a mean of 0.25 eV (2.6%) and at most 0.7 eV, which passes the limit of 5% that was set beforehand. Their deeper levels aren't checked.", "On 16 measured polarisabilities (of hydrides, halides, three metallocenes and OsO4), ωB97M-V is off by a mean of 0.31 Å³ (3.6%), which passes the limit of 6% that was set beforehand, as do its trends. It had no case like this one, so this counts as unchecked."], "vertical_ionisation_energy_eV": {"ωB97M-V": 12.6, "PBE0-D3(BJ)": 12.29, "r²SCAN-D4": 12.09, "B2GP-PLYP-D3(BJ)": 12.28, "CCSD(T)": 12.42}, "Hartree–Fock_orbitals_[binding_eV,kinetic_eV,electrons]": [[13.7, 30.7, 2, "moved to the ionisation energy"], [17.9, 84.0, 6], [18.4, 80.9, 4], [18.6, 81.2, 2], [19.3, 84.2, 6], [42.7, 108.0, 6], [55.1, 66.3, 6], [85.3, 37.7, 2], [715.9, 1013.4, 6]], "BEB_cross_section_Å²": {"15 eV": 0.188, "20 eV": 0.762, "30 eV": 2.63, "50 eV": 4.57, "70 eV": 5.43, "100 eV": 5.87, "200 eV": 5.45, "500 eV": 3.65, "1000 eV": 2.33}, "its_peak": {"eV": 116, "Å²": 5.91}, "BEB_rate_coefficient_for_Maxwellian_electrons_m³_per_s": {"kT = 2 eV": {"value": 2.5e-17, "with_the_methods'_highest_and_lowest_ionisation_energies": [2.5e-17, 3.3e-17]}, "kT = 3 eV": {"value": 3.2e-16, "with_the_methods'_highest_and_lowest_ionisation_energies": [3.2e-16, 3.9e-16]}, "kT = 5 eV": {"value": 3.3e-15, "with_the_methods'_highest_and_lowest_ionisation_energies": [3.3e-15, 3.6e-15]}, "kT = 10 eV": {"value": 2.5e-14, "with_the_methods'_highest_and_lowest_ionisation_energies": [2.5e-14, 2.6e-14]}}, "on_G₀W₀'s_levels": {"G₀W₀_levels_[binding_eV,kinetic_eV,electrons,make-up]": [[12.5, 34.2, 2, "58% H 1s, 27% Ti 3d"], [15.6, 86.3, 6, "99% F 2p"], [15.9, 82.4, 2, "96% F 2p"], [16.3, 83.0, 4, "87% F 2p"], [16.8, 85.9, 6, "84% F 2p"], [36.7, 109.8, 6, "89% F 2s"], [47.2, 65.1, 6, "95% Ti 3p", "DFT's"], [72.3, 37.0, 2, "97% Ti 3s", "DFT's"], [674.4, 1012.9, 6, "100% F 1s", "DFT's"]], "BEB_cross_section_Å²": {"15 eV": 0.186, "20 eV": 1.32, "30 eV": 3.49, "50 eV": 5.68, "70 eV": 6.63, "100 eV": 7.07, "200 eV": 6.45, "500 eV": 4.26, "1000 eV": 2.71}, "its_peak": {"eV": 110, "Å²": 7.09}, "BEB_rate_coefficient_for_Maxwellian_electrons_m³_per_s": {"kT = 2 eV": 3.4e-17, "kT = 3 eV": 4.7e-16, "kT = 5 eV": 4.6e-15, "kT = 10 eV": 3.3e-14}, "agreement": "Its first level, at 12.52 eV, is 1% below ωB97M-V's vertical ionisation energy. Its peak is 20% above that on Hartree–Fock's levels, and its rate at kT = 3 eV is 44% above theirs."}, "in_ωB97M-V": {"dipole_moment_D": 0.25, "mean_polarisability_Å³": 5.3}, "atoms_in_ωB97X-D3(BJ)_Å": "Ti 0.000 0.000 0.000; H 1.207 -0.923 -0.684; F 0.651 1.616 0.104; F -0.307 -0.720 1.559; F -1.356 -0.128 -1.090", "run_times": ["ωB97X-D3(BJ) relaxations of a neutral species, with its vibrations, and its single points in four functionals and with spin–orbit coupling, and its ions at that structure, its Hartree–Fock orbitals and its dipole in small fields, in PySCF (5 atoms): 206 s on 4 vCPUs (Intel Xeon).", "ωB97X-D3(BJ) single points of a neutral and its cation, with the neutral's Hartree–Fock orbitals and G0W0 levels, in PySCF (5 atoms): 41 s on 4 vCPUs (Intel Xeon)."]}